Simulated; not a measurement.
{"material": "AuCu on Ge(111)", "family": "metallic compounds on silicon and germanium", "design": {"semiconductor": "Ge", "face": "(111)", "contact": "AuCu"}, "name": "AuCu on Ge(111)", "semiconductor": "Ge", "semiconductor_face": "(111)", "contact": "AuCu", "contact_structure": "relaxed from COD 9004223", "contact_space_group": "P4/mmm", "spin": "none, so any magnetic order is left out", "terminating_element": null, "segregated_element": null, "method": "Periodic cells of alternating semiconductor and contact, each with two interfaces and its own orientation of the contact, which takes the strain. The learned potential PET-MAD chose each cell's endings and arrangement. Our DFT code then relaxed all but the semiconductor's middle in r²SCAN (PAW, 480 eV). A barrier joins r²SCAN's Fermi level to the bulk's HSE06 band edges through the electrostatic potential in that middle, with spin–orbit coupling in the valence edge. It and the interface energy are means of the cell's two interfaces. The interface energy is against the bulk semiconductor and the strained contact, whose strain energy is the learned potential's, at the chemical potentials given, which are in the middle of any range that is left free, and against the pure element for any added atoms. That with no reservoir has each cell at the potentials that favour it least, of those that the two crystals allow. A relaxation has settled once its forces are under 0.12 eV/Å and the next step promises under 0.03 eV, or once they are under 0.35 eV/Å and two steps have gained under 0.03 eV.", "check_against_measurements": {"summary": "This method failed its comparison with measurements on such contacts. Against published barriers of 12 compound contacts on Si and Ge, half of them sputtered nitrides and most with one reading, it was 0.30 eV off (root mean square). The difference between two contacts was 0.36 eV off, which is worse than the 0.26 eV of predicting none, and had the right sign in only 7 of 18 pairs that differ by 0.2 eV or more. Three of the nitrides, including the worst miss, had an amorphous layer at the interface, which the calculation lacks, but it fails without them too. SiGe and interface energies are unchecked. So these values are this method's, and aren't known to be a real contact's.", "properties": {}}, "known_limit": "In the comparison with measurements, six of the seven contacts on Ge whose electron barriers were calculated under 0.35 eV measure 0.49 to 0.60 eV. So a low calculated electron barrier on Ge, or a high one for holes, is probably not a real contact's.", "notes": ["every interface is clean and at 0 K; the search lets the outer 3 to 4 Å of each crystal mix, which for a reactive metal can take up most or all of the contact, as that may be only 11 Å thick", "the search is short and can miss the lowest arrangement, and the barriers have no image lowering or band bending", "the k-mesh is shifted to leave out the zone's centre, so states at a band's very edge aren't sampled; a negative barrier means that the Fermi level lies in the band, and its size is rough", "VASP supplied the band edges' small steps from the k-mesh to the true extrema, and the spin–orbit shift"], "caution": "Some of these results are doubtful; see the notes after them.", "electron_barrier_eV": 0.72, "hole_barrier_eV": -0.07, "hse06_band_gap_eV": 0.65, "interface_energy_J_per_m2": 0.57, "interface_energy_with_no_reservoir_J_per_m2": 0.6, "values_are": "means over the cells", "cells_without_a_result": 0, "barrier_standard_error_eV": 0.07, "barrier_standard_error_is": "from the 0.14 eV by which such a contact's cells usually scatter", "chemical_potentials_against_the_elements_eV": {"Ge": 0.0, "Au": -0.06, "Cu": -0.06}, "cells": [{"contact_face": "(100)", "contact_strains_percent": [-0.3, -2.7], "area_angstrom2": 97.6, "formula": "Au50Cu40Ge112", "electron_barrier_eV": 0.73, "hole_barrier_eV": -0.08, "interface_energy_J_per_m2": 0.5, "k_mesh": [4, 2, 1], "largest_force_eV_per_angstrom": 0.023, "relaxation_settled": true, "thickest_mixed_layer_angstrom": 0.0, "contact_atoms": 90, "contact_atoms_over_3.6_angstrom_from_the_semiconductors": 70, "structure_from_the_learned_potential": {"lattice_angstrom": [[0.0, 6.951, 0.0], [-14.047, -3.476, 0.0], [5.903, 2.271, 40.511]], "species": ["Au", "Au", "Au", "Au", "Au", "Au", "Au", "Au", "Au", "Au", "Cu", "Cu", "Cu", "Cu", "Cu", "Cu", "Cu", "Cu", "Cu", "Cu", "Au", "Au", "Au", "Au", "Au", "Au", "Au", "Au", "Au", "Au", "Ge", "Ge", "Ge", "Ge", "Ge", "Ge", "Ge", "Ge", "Ge", "Ge", "Ge", "Ge", "Ge", "Ge", "Ge", "Ge", "Ge", "Ge", "Ge", "Ge", "Ge", "Ge", "Ge", "Ge", "Ge", "Ge", "Ge", "Ge", "Ge", "Ge", "Ge", "Ge", "Ge", "Ge", "Ge", "Ge", "Ge", "Ge", "Ge", "Ge", "Ge", "Ge", "Ge", "Ge", "Ge", "Ge", "Ge", "Ge", "Ge", "Ge", "Ge", "Ge", "Ge", "Ge", "Ge", "Ge", "Ge", "Ge", "Ge", "Ge", "Ge", "Ge", "Ge", "Ge", "Ge", "Ge", "Ge", "Ge", "Ge", "Ge", "Ge", "Ge", "Ge", "Ge", "Ge", "Ge", "Ge", "Ge", "Ge", "Ge", "Ge", "Ge", "Ge", "Ge", "Ge", "Ge", "Ge", "Ge", "Ge", "Ge", "Ge", "Ge", "Ge", "Ge", "Ge", "Ge", "Ge", "Ge", "Ge", "Ge", "Ge", "Ge", "Ge", "Ge", "Ge", "Ge", "Ge", "Ge", "Ge", "Ge", "Ge", "Ge", "Au", "Au", "Au", "Au", "Au", "Au", "Au", "Au", "Au", "Au", "Cu", "Cu", "Cu", "Cu", "Cu", "Cu", "Cu", "Cu", "Cu", "Cu", "Au", "Au", "Au", "Au", "Au", "Au", "Au", "Au", "Au", "Au", "Cu", "Cu", "Cu", "Cu", "Cu", "Cu", "Cu", "Cu", "Cu", "Cu", "Au", "Au", "Au", "Au", "Au", "Au", "Au", "Au", "Au", "Au", "Cu", "Cu", "Cu", "Cu", "Cu", "Cu", "Cu", "Cu", "Cu", "Cu"], "cartesian_positions_angstrom": [[-7.933, -1.137, -17.294], [-13.554, 2.33, -17.291], [-2.312, 2.334, -17.293], [-5.129, 2.333, -17.29], [-5.118, -1.14, -17.289], [-2.314, 5.809, -17.287], [-10.736, 2.333, -17.289], [-10.746, -1.14, -17.287], [-7.932, 2.328, -17.287], [-13.549, -1.138, -17.286], [-9.328, 4.076, -15.831], [-6.539, 4.077, -15.83], [-12.157, -2.885, -15.83], [-0.911, 0.596, -15.826], [-3.716, 0.601, -15.828], [-3.713, 4.066, -15.828], [-12.147, 0.6, -15.822], [-0.916, 4.069, -15.821], [-6.54, 0.59, -15.821], [-9.334, 0.59, -15.817], [-7.942, 2.338, -14.386], [-2.294, 5.813, -14.386], [-13.582, -1.141, -14.382], [-10.716, -1.152, -14.377], [-5.146, -1.145, -14.368], [-5.108, 2.334, -14.35], [-10.762, 2.339, -14.329], [-13.532, 2.324, -14.301], [-2.337, 2.321, -14.284], [-7.926, -1.154, -14.269], [-12.034, 2.269, -12.031], [-3.995, 2.273, -12.022], [-6.015, -1.194, -11.993], [-10.031, -1.185, -11.97], [-14.025, -1.173, -11.942], [-2.009, 5.786, -11.93], [-8.015, 2.315, -11.921], [-8.019, -0.015, -11.131], [-2.002, 3.461, -11.128], [-14.026, 3.458, -11.124], [-10.044, 3.459, -11.112], [-5.989, 3.459, -11.108], [-4.021, -0.01, -11.098], [-12.024, -0.008, -11.091], [-8.019, -0.002, -8.641], [-2.006, 3.474, -8.64], [-14.034, 3.476, -8.638], [-6.006, 3.479, -8.63], [-10.034, 3.477, -8.632], [-4.012, 0.006, -8.624], [-12.032, 0.008, -8.62], [-8.021, 4.633, -7.791], [-1.998, 1.159, -7.79], [-14.045, 1.16, -7.788], [-10.024, 1.161, -7.785], [-6.018, 1.162, -7.786], [-4.006, 4.639, -7.785], [-12.035, -2.312, -7.784], [-8.027, 4.634, -5.325], [-4.013, 4.634, -5.325], [-6.02, 1.158, -5.325], [0.0, 4.634, -5.325], [-2.007, 1.158, -5.325], [-10.033, 1.158, -5.325], [-12.04, -2.317, -5.325], [-6.02, -1.158, -4.506], [-2.007, 5.793, -4.506], [-4.013, 2.317, -4.506], [-12.04, 2.317, -4.506], [0.0, 2.317, -4.506], [-8.027, 2.317, -4.506], [-10.033, -1.158, -4.506], [-6.02, -1.158, -2.048], [-2.007, 5.793, -2.048], [-4.013, 2.317, -2.048], [-12.04, 2.317, -2.048], [0.0, 2.317, -2.048], [-8.027, 2.317, -2.048], [-10.033, -1.158, -2.048], [-4.013, 0.0, -1.229], [0.0, 6.951, -1.229], [-2.007, 3.476, -1.229], [-10.033, 3.476, -1.229], [-12.04, 0.0, -1.229], [-6.02, 3.476, -1.229], [-8.027, 0.0, -1.229], [-4.013, 0.0, 1.229], [0.0, 6.951, 1.229], [-2.007, 3.476, 1.229], [-10.033, 3.476, 1.229], [-12.04, 0.0, 1.229], [-6.02, 3.476, 1.229], [-8.027, 0.0, 1.229], [-2.007, 1.158, 2.048], [-12.04, -2.317, 2.048], [0.0, 4.634, 2.048], [-8.027, 4.634, 2.048], [-10.033, 1.158, 2.048], [-4.013, 4.634, 2.048], [-6.02, 1.158, 2.048], [-2.007, 1.158, 4.506], [-12.04, -2.317, 4.506], [0.0, 4.634, 4.506], [-8.027, 4.634, 4.506], [-10.033, 1.158, 4.506], [-4.013, 4.634, 4.506], [-6.02, 1.158, 4.506], [0.0, 2.317, 5.325], [-10.033, -1.158, 5.325], [-12.04, 2.317, 5.325], [-6.02, -1.158, 5.325], [-8.027, 2.317, 5.325], [-2.007, 5.793, 5.325], [-4.013, 2.317, 5.325], [-12.044, 2.31, 7.784], [-6.026, -1.165, 7.784], [-14.056, -1.164, 7.785], [-4.015, 2.312, 7.785], [-10.035, -1.161, 7.789], [-8.035, 2.315, 7.788], [-2.012, 5.792, 7.79], [-12.05, -0.01, 8.621], [-6.022, 3.466, 8.622], [-4.027, -0.005, 8.63], [-14.044, 3.471, 8.63], [-10.046, 3.475, 8.638], [-2.013, 3.476, 8.64], [-8.026, -0.001, 8.639], [-12.063, 0.0, 11.092], [-6.017, 3.476, 11.092], [-4.044, 0.01, 11.108], [-14.035, 3.486, 11.108], [-10.052, 3.486, 11.123], [-8.03, 0.01, 11.124], [-2.018, 3.486, 11.128], [-2.017, 1.154, 11.917], [-8.025, 4.637, 11.932], [-10.058, 1.162, 11.933], [-0.01, 4.657, 11.977], [-4.026, 4.658, 11.979], [-6.037, 1.196, 12.026], [-12.045, -2.28, 12.027], [-2.03, 4.604, 14.264], [-7.628, 1.14, 14.288], [-10.477, -2.333, 14.289], [-13.25, -2.344, 14.334], [-4.856, 1.133, 14.338], [-4.814, 4.609, 14.367], [-13.291, 1.135, 14.369], [-10.432, 1.126, 14.38], [-7.672, 4.605, 14.381], [-2.029, 1.133, 14.383], [-11.852, 2.873, 15.819], [-0.638, 6.337, 15.818], [-9.055, 2.868, 15.818], [-9.051, -0.608, 15.819], [-3.428, 2.873, 15.82], [-3.422, -0.614, 15.82], [-0.628, 2.872, 15.821], [-6.248, -0.603, 15.821], [-6.248, 2.863, 15.824], [-11.86, -0.614, 15.825], [-13.26, 1.132, 17.282], [-7.646, 4.604, 17.282], [-10.457, 1.128, 17.282], [-2.028, 1.131, 17.282], [-13.271, -2.352, 17.284], [-4.842, 4.605, 17.283], [-4.832, 1.126, 17.286], [-7.649, 1.128, 17.287], [-2.028, 4.602, 17.29], [-10.453, -2.347, 17.289], [-0.624, 2.871, 18.776], [-0.626, 6.338, 18.776], [-3.435, 2.871, 18.777], [-3.434, -0.614, 18.776], [-6.244, 2.86, 18.776], [-6.245, -0.602, 18.776], [-9.053, 2.866, 18.777], [-9.053, -0.608, 18.777], [-11.861, 2.874, 18.777], [-11.864, -0.616, 18.774], [-13.266, 1.129, 20.249], [-13.266, -2.347, 20.256], [-2.028, 4.605, 20.266], [-2.029, 1.128, 20.24], [-4.838, 4.606, 20.248], [-4.838, 1.128, 20.258], [-7.647, 4.605, 20.243], [-7.647, 1.129, 20.264], [-10.456, -2.346, 20.264], [-10.457, 1.128, 20.241], [-0.625, 2.862, 21.729], [-0.627, 6.348, 21.733], [-3.436, 2.864, 21.729], [-3.434, -0.605, 21.733], [-6.244, 2.874, 21.731], [-6.245, -0.616, 21.734], [-9.054, 2.866, 21.73], [-9.052, -0.608, 21.733], [-11.863, 2.861, 21.732], [-11.862, -0.602, 21.731]]}, "structure_relaxed_in_r2scan": {"lattice_angstrom": [[0.0, 6.951, 0.0], [-14.047, -3.476, 0.0], [5.915, 2.269, 40.426]], "species": ["Au", "Au", "Au", "Au", "Au", "Au", "Au", "Au", "Au", "Au", "Cu", "Cu", "Cu", "Cu", "Cu", "Cu", "Cu", "Cu", "Cu", "Cu", "Au", "Au", "Au", "Au", "Au", "Au", "Au", "Au", "Au", "Au", "Ge", "Ge", "Ge", "Ge", "Ge", "Ge", "Ge", "Ge", "Ge", "Ge", "Ge", "Ge", "Ge", "Ge", "Ge", "Ge", "Ge", "Ge", "Ge", "Ge", "Ge", "Ge", "Ge", "Ge", "Ge", "Ge", "Ge", "Ge", "Ge", "Ge", "Ge", "Ge", "Ge", "Ge", "Ge", "Ge", "Ge", "Ge", "Ge", "Ge", "Ge", "Ge", "Ge", "Ge", "Ge", "Ge", "Ge", "Ge", "Ge", "Ge", "Ge", "Ge", "Ge", "Ge", "Ge", "Ge", "Ge", "Ge", "Ge", "Ge", "Ge", "Ge", "Ge", "Ge", "Ge", "Ge", "Ge", "Ge", "Ge", "Ge", "Ge", "Ge", "Ge", "Ge", "Ge", "Ge", "Ge", "Ge", "Ge", "Ge", "Ge", "Ge", "Ge", "Ge", "Ge", "Ge", "Ge", "Ge", "Ge", "Ge", "Ge", "Ge", "Ge", "Ge", "Ge", "Ge", "Ge", "Ge", "Ge", "Ge", "Ge", "Ge", "Ge", "Ge", "Ge", "Ge", "Ge", "Ge", "Ge", "Ge", "Ge", "Ge", "Au", "Au", "Au", "Au", "Au", "Au", "Au", "Au", "Au", "Au", "Cu", "Cu", "Cu", "Cu", "Cu", "Cu", "Cu", "Cu", "Cu", "Cu", "Au", "Au", "Au", "Au", "Au", "Au", "Au", "Au", "Au", "Au", "Cu", "Cu", "Cu", "Cu", "Cu", "Cu", "Cu", "Cu", "Cu", "Cu", "Au", "Au", "Au", "Au", "Au", "Au", "Au", "Au", "Au", "Au", "Cu", "Cu", "Cu", "Cu", "Cu", "Cu", "Cu", "Cu", "Cu", "Cu"], "cartesian_positions_angstrom": [[-7.942, -1.137, -17.258], [-13.565, 2.329, -17.247], [-2.318, 2.336, -17.252], [-5.141, 2.332, -17.248], [-5.122, -1.143, -17.247], [-2.326, 5.805, -17.246], [-10.743, 2.334, -17.245], [-10.759, -1.144, -17.245], [-7.941, 2.326, -17.248], [-13.555, -1.142, -17.243], [-9.334, 4.072, -15.802], [-6.544, 4.071, -15.803], [-12.16, -2.883, -15.792], [-0.922, 0.592, -15.798], [-3.722, 0.594, -15.798], [-3.724, 4.066, -15.794], [-12.153, 0.59, -15.791], [-0.918, 4.065, -15.792], [-6.539, 0.588, -15.794], [-9.346, 0.587, -15.793], [-7.949, 2.325, -14.356], [-2.296, 5.804, -14.35], [-13.594, -1.156, -14.342], [-10.718, -1.152, -14.332], [-5.152, -1.158, -14.325], [-5.121, 2.329, -14.309], [-10.763, 2.324, -14.292], [-13.536, 2.32, -14.271], [-2.348, 2.314, -14.262], [-7.93, -1.158, -14.257], [-12.048, 2.279, -12.004], [-3.995, 2.28, -11.993], [-6.027, -1.186, -11.955], [-10.038, -1.181, -11.927], [-14.032, -1.168, -11.9], [-2.019, 5.786, -11.895], [-8.023, 2.314, -11.893], [-8.028, -0.017, -11.106], [-2.007, 3.459, -11.1], [-14.038, 3.458, -11.1], [-10.051, 3.456, -11.095], [-5.996, 3.458, -11.097], [-4.03, -0.009, -11.084], [-12.031, -0.004, -11.076], [-8.021, 0.002, -8.618], [-2.01, 3.479, -8.616], [-14.035, 3.48, -8.616], [-6.006, 3.485, -8.616], [-10.039, 3.482, -8.614], [-4.016, 0.013, -8.608], [-12.033, 0.015, -8.604], [-8.023, 4.632, -7.8], [-2.0, 1.158, -7.797], [-14.047, 1.16, -7.795], [-10.025, 1.162, -7.792], [-6.02, 1.164, -7.792], [-4.008, 4.64, -7.79], [-12.037, -2.311, -7.79], [-8.027, 4.634, -5.325], [-4.013, 4.634, -5.325], [-6.02, 1.158, -5.325], [0.0, 4.634, -5.325], [-2.007, 1.158, -5.325], [-10.033, 1.158, -5.325], [-12.04, -2.317, -5.325], [-6.02, -1.158, -4.506], [-2.007, 5.793, -4.506], [-4.013, 2.317, -4.506], [-12.04, 2.317, -4.506], [0.0, 2.317, -4.506], [-8.027, 2.317, -4.506], [-10.033, -1.158, -4.506], [-6.02, -1.158, -2.048], [-2.007, 5.793, -2.048], [-4.013, 2.317, -2.048], [-12.04, 2.317, -2.048], [0.0, 2.317, -2.048], [-8.027, 2.317, -2.048], [-10.033, -1.158, -2.048], [-4.013, 0.0, -1.229], [0.0, 6.951, -1.229], [-2.007, 3.476, -1.229], [-10.033, 3.476, -1.229], [-12.04, 0.0, -1.229], [-6.02, 3.476, -1.229], [-8.027, 0.0, -1.229], [-4.013, 0.0, 1.229], [0.0, 6.951, 1.229], [-2.007, 3.476, 1.229], [-10.033, 3.476, 1.229], [-12.04, 0.0, 1.229], [-6.02, 3.476, 1.229], [-8.027, 0.0, 1.229], [-2.007, 1.158, 2.048], [-12.04, -2.317, 2.048], [0.0, 4.634, 2.048], [-8.027, 4.634, 2.048], [-10.033, 1.158, 2.048], [-4.013, 4.634, 2.048], [-6.02, 1.158, 2.048], [-2.007, 1.158, 4.506], [-12.04, -2.317, 4.506], [0.0, 4.634, 4.506], [-8.027, 4.634, 4.506], [-10.033, 1.158, 4.506], [-4.013, 4.634, 4.506], [-6.02, 1.158, 4.506], [0.0, 2.317, 5.325], [-10.033, -1.158, 5.325], [-12.04, 2.317, 5.325], [-6.02, -1.158, 5.325], [-8.027, 2.317, 5.325], [-2.007, 5.793, 5.325], [-4.013, 2.317, 5.325], [-12.045, 2.307, 7.792], [-6.027, -1.168, 7.792], [-14.057, -1.166, 7.793], [-4.015, 2.309, 7.794], [-10.036, -1.163, 7.798], [-8.036, 2.313, 7.797], [-2.013, 5.791, 7.802], [-12.051, -0.018, 8.609], [-6.022, 3.457, 8.61], [-4.029, -0.012, 8.62], [-14.043, 3.464, 8.619], [-10.047, 3.467, 8.62], [-2.013, 3.47, 8.622], [-8.025, -0.008, 8.619], [-12.058, -0.004, 11.084], [-6.013, 3.472, 11.085], [-4.041, 0.01, 11.104], [-14.031, 3.486, 11.102], [-10.043, 3.484, 11.107], [-8.029, 0.008, 11.105], [-2.012, 3.484, 11.112], [-2.012, 1.153, 11.901], [-8.018, 4.634, 11.904], [-10.054, 1.156, 11.905], [-0.005, 4.65, 11.946], [-4.018, 4.648, 11.95], [-6.041, 1.187, 12.007], [-12.033, -2.289, 12.008], [-2.031, 4.613, 14.271], [-7.621, 1.146, 14.278], [-10.482, -2.331, 14.278], [-13.254, -2.336, 14.31], [-4.849, 1.134, 14.313], [-4.811, 4.618, 14.339], [-13.294, 1.135, 14.34], [-10.423, 1.139, 14.355], [-7.677, 4.61, 14.357], [-2.026, 1.14, 14.368], [-11.855, 2.869, 15.802], [-0.637, 6.34, 15.811], [-9.049, 2.87, 15.808], [-9.054, -0.606, 15.807], [-3.432, 2.873, 15.81], [-3.423, -0.61, 15.812], [-0.622, 2.873, 15.812], [-6.244, -0.606, 15.805], [-6.246, 2.869, 15.81], [-11.861, -0.605, 15.81], [-13.256, 1.133, 17.262], [-7.643, 4.606, 17.261], [-10.459, 1.131, 17.26], [-2.028, 1.133, 17.265], [-13.274, -2.353, 17.262], [-4.847, 4.606, 17.262], [-4.829, 1.128, 17.264], [-7.652, 1.126, 17.266], [-2.029, 4.6, 17.276], [-10.452, -2.347, 17.266], [-0.619, 2.873, 18.747], [-0.625, 6.332, 18.747], [-3.438, 2.874, 18.748], [-3.432, -0.619, 18.747], [-6.242, 2.851, 18.745], [-6.243, -0.596, 18.744], [-9.049, 2.865, 18.747], [-9.053, -0.61, 18.746], [-11.86, 2.88, 18.744], [-11.86, -0.625, 18.743], [-13.264, 1.129, 20.216], [-13.264, -2.349, 20.229], [-2.027, 4.601, 20.249], [-2.029, 1.129, 20.198], [-4.838, 4.604, 20.215], [-4.838, 1.124, 20.234], [-7.647, 4.605, 20.204], [-7.646, 1.126, 20.244], [-10.455, -2.35, 20.244], [-10.456, 1.126, 20.201], [-0.618, 2.854, 21.699], [-0.624, 6.35, 21.701], [-3.437, 2.858, 21.698], [-3.43, -0.604, 21.703], [-6.242, 2.88, 21.702], [-6.242, -0.627, 21.707], [-9.048, 2.863, 21.7], [-9.051, -0.61, 21.702], [-11.859, 2.85, 21.702], [-11.859, -0.597, 21.702]]}}, {"contact_face": "(001)", "contact_strains_percent": [2.2, -1.7], "area_angstrom2": 83.7, "formula": "Au50Cu40Ge96", "electron_barrier_eV": 0.69, "hole_barrier_eV": -0.04, "interface_energy_J_per_m2": 0.56, "k_mesh": [4, 4, 1], "largest_force_eV_per_angstrom": 0.023, "relaxation_settled": true, "thickest_mixed_layer_angstrom": 0.0, "contact_atoms": 90, "contact_atoms_over_3.6_angstrom_from_the_semiconductors": 70, "structure_from_the_learned_potential": {"lattice_angstrom": [[-8.027, 0.0, 0.0], [2.007, -10.427, 0.0], [0.229, -3.934, 42.622]], "species": ["Cu", "Cu", "Cu", "Cu", "Cu", "Cu", "Cu", "Cu", "Cu", "Cu", "Au", "Au", "Au", "Au", "Au", "Au", "Au", "Au", "Au", "Au", "Ge", "Ge", "Ge", "Ge", "Ge", "Ge", "Ge", "Ge", "Ge", "Ge", "Ge", "Ge", "Ge", "Ge", "Ge", "Ge", "Ge", "Ge", "Ge", "Ge", "Ge", "Ge", "Ge", "Ge", "Ge", "Ge", "Ge", "Ge", "Ge", "Ge", "Ge", "Ge", "Ge", "Ge", "Ge", "Ge", "Ge", "Ge", "Ge", "Ge", "Ge", "Ge", "Ge", "Ge", "Ge", "Ge", "Ge", "Ge", "Ge", "Ge", "Ge", "Ge", "Ge", "Ge", "Ge", "Ge", "Ge", "Ge", "Ge", "Ge", "Ge", "Ge", "Ge", "Ge", "Ge", "Ge", "Ge", "Ge", "Ge", "Ge", "Ge", "Ge", "Ge", "Ge", "Ge", "Ge", "Ge", "Ge", "Ge", "Ge", "Ge", "Ge", "Ge", "Ge", "Ge", "Ge", "Ge", "Ge", "Ge", "Ge", "Ge", "Ge", "Ge", "Ge", "Ge", "Ge", "Au", "Au", "Au", "Au", "Au", "Au", "Au", "Au", "Au", "Au", "Cu", "Cu", "Cu", "Cu", "Cu", "Cu", "Cu", "Cu", "Cu", "Cu", "Au", "Au", "Au", "Au", "Au", "Au", "Au", "Au", "Au", "Au", "Cu", "Cu", "Cu", "Cu", "Cu", "Cu", "Cu", "Cu", "Cu", "Cu", "Au", "Au", "Au", "Au", "Au", "Au", "Au", "Au", "Au", "Au", "Cu", "Cu", "Cu", "Cu", "Cu", "Cu", "Cu", "Cu", "Cu", "Cu", "Au", "Au", "Au", "Au", "Au", "Au", "Au", "Au", "Au", "Au"], "cartesian_positions_angstrom": [[-3.145, -9.529, -16.065], [0.864, -9.53, -16.065], [-5.161, -3.257, -16.065], [-1.146, -3.251, -16.065], [-3.083, -5.372, -16.063], [0.934, -5.37, -16.062], [-7.211, -1.186, -16.054], [-3.196, -1.182, -16.054], [-5.084, -7.426, -16.058], [-1.072, -7.431, -16.058], [-5.225, -1.181, -14.349], [-1.211, -1.18, -14.347], [-1.066, -5.345, -14.35], [-5.079, -5.345, -14.345], [0.955, -7.445, -14.328], [-3.058, -7.445, -14.327], [-5.15, -9.512, -14.317], [-3.166, -3.278, -14.314], [-7.18, -3.278, -14.311], [-1.137, -9.512, -14.311], [-5.968, -8.129, -12.022], [-1.955, -8.129, -12.02], [-0.041, -4.606, -12.017], [-4.054, -4.605, -12.015], [-5.989, -1.16, -11.937], [-1.976, -1.16, -11.935], [-3.975, -6.942, -11.162], [0.039, -6.942, -11.161], [-6.045, -3.48, -11.096], [-8.001, 0.002, -11.096], [-2.031, -3.48, -11.097], [-3.988, 0.002, -11.095], [0.009, -6.95, -8.659], [-4.004, -6.95, -8.66], [-2.018, -3.484, -8.62], [-6.032, -3.484, -8.619], [-3.994, 0.003, -8.617], [-8.007, 0.004, -8.618], [-2.001, -5.802, -7.791], [-6.014, -5.802, -7.791], [-3.996, -9.26, -7.786], [0.018, -9.261, -7.787], [-0.009, -2.318, -7.784], [-4.022, -2.318, -7.784], [0.0, -2.317, -5.325], [0.0, -9.268, -5.325], [-4.013, -2.317, -5.325], [-4.013, -9.268, -5.325], [-6.02, -5.793, -5.325], [-2.007, -5.793, -5.325], [-6.02, -1.158, -4.506], [-6.02, -8.11, -4.506], [-2.007, -1.158, -4.506], [-2.007, -8.11, -4.506], [-4.013, -4.634, -4.506], [0.0, -4.634, -4.506], [-6.02, -1.158, -2.048], [-6.02, -8.11, -2.048], [-2.007, -1.158, -2.048], [-2.007, -8.11, -2.048], [-4.013, -4.634, -2.048], [0.0, -4.634, -2.048], [-4.013, 0.0, -1.229], [-4.013, -6.951, -1.229], [0.0, 0.0, -1.229], [0.0, -6.951, -1.229], [-2.007, -3.476, -1.229], [-6.02, -3.476, -1.229], [-4.013, 0.0, 1.229], [-4.013, -6.951, 1.229], [0.0, 0.0, 1.229], [0.0, -6.951, 1.229], [-2.007, -3.476, 1.229], [-6.02, -3.476, 1.229], [0.0, -9.268, 2.048], [-2.007, -5.793, 2.048], [-4.013, -9.268, 2.048], [-6.02, -5.793, 2.048], [0.0, -2.317, 2.048], [-4.013, -2.317, 2.048], [0.0, -9.268, 4.506], [-2.007, -5.793, 4.506], [-4.013, -9.268, 4.506], [-6.02, -5.793, 4.506], [0.0, -2.317, 4.506], [-4.013, -2.317, 4.506], [-6.02, -8.11, 5.325], [0.0, -4.634, 5.325], [-2.007, -8.11, 5.325], [-4.013, -4.634, 5.325], [-6.02, -1.158, 5.325], [-2.007, -1.158, 5.325], [-6.01, -8.11, 7.785], [-1.996, -8.11, 7.785], [-2.025, -1.167, 7.787], [-6.039, -1.168, 7.787], [-0.009, -4.626, 7.791], [-4.022, -4.627, 7.791], [-0.02, -0.005, 8.619], [-4.034, -0.006, 8.619], [-4.0, -6.946, 8.62], [0.014, -6.946, 8.619], [-2.02, -3.478, 8.658], [-6.033, -3.479, 8.658], [0.02, -6.951, 11.095], [-3.993, -6.952, 11.095], [-4.04, -0.008, 11.097], [-0.027, -0.009, 11.097], [-2.054, -3.49, 11.158], [-6.067, -3.49, 11.158], [-4.045, -9.272, 11.937], [-0.032, -9.271, 11.937], [-1.972, -5.827, 12.012], [-5.986, -5.827, 12.013], [-4.075, -2.306, 12.023], [-0.061, -2.306, 12.024], [1.139, -7.192, 14.304], [-2.875, -7.193, 14.307], [-4.894, -0.958, 14.312], [-0.881, -0.959, 14.314], [-6.985, -3.026, 14.326], [-2.972, -3.026, 14.326], [-0.957, -5.123, 14.34], [-4.97, -5.123, 14.342], [-4.826, -9.286, 14.341], [-0.813, -9.286, 14.342], [-2.838, -9.29, 16.049], [1.177, -9.288, 16.049], [-4.961, -3.042, 16.056], [-0.948, -3.045, 16.057], [-6.969, -5.103, 16.059], [-2.954, -5.103, 16.059], [-6.898, -0.94, 16.062], [-0.878, -7.215, 16.061], [-4.893, -7.217, 16.061], [-2.886, -0.94, 16.062], [-4.9, -0.948, 17.812], [-2.897, -7.2, 17.809], [-4.882, -9.289, 17.805], [-0.887, -0.948, 17.811], [-2.923, -3.028, 17.813], [-4.932, -5.121, 17.81], [1.117, -7.2, 17.81], [-0.869, -9.289, 17.804], [-6.936, -3.028, 17.813], [-0.918, -5.121, 17.812], [-6.91, -0.944, 19.562], [-4.907, -7.205, 19.56], [1.126, -9.287, 19.56], [-2.897, -0.944, 19.562], [-4.92, -3.032, 19.562], [-6.93, -5.117, 19.562], [-0.894, -7.205, 19.56], [-2.887, -9.287, 19.56], [-0.907, -3.032, 19.562], [-2.917, -5.117, 19.562], [-4.902, -0.946, 21.31], [-2.902, -7.202, 21.31], [-4.899, -9.286, 21.31], [-0.889, -0.946, 21.31], [-2.908, -3.032, 21.31], [-4.919, -5.117, 21.31], [1.111, -7.202, 21.31], [-0.885, -9.286, 21.31], [-6.921, -3.032, 21.309], [-0.906, -5.117, 21.31], [-6.905, -0.946, 23.057], [-4.912, -7.199, 23.059], [1.124, -9.287, 23.057], [-2.891, -0.945, 23.057], [-4.915, -3.034, 23.058], [-6.931, -5.117, 23.06], [-0.899, -7.199, 23.059], [-2.888, -9.287, 23.057], [-0.901, -3.033, 23.058], [-2.918, -5.117, 23.06], [-4.887, -0.949, 24.805], [-2.909, -7.204, 24.81], [-4.887, -9.283, 24.806], [-0.874, -0.949, 24.806], [-2.909, -3.028, 24.807], [-4.935, -5.115, 24.816], [1.104, -7.205, 24.808], [-0.873, -9.283, 24.809], [-6.922, -3.028, 24.81], [-0.922, -5.114, 24.813]]}, "structure_relaxed_in_r2scan": {"lattice_angstrom": [[-8.027, 0.0, 0.0], [2.007, -10.427, 0.0], [0.225, -3.948, 42.542]], "species": ["Cu", "Cu", "Cu", "Cu", "Cu", "Cu", "Cu", "Cu", "Cu", "Cu", "Au", "Au", "Au", "Au", "Au", "Au", "Au", "Au", "Au", "Au", "Ge", "Ge", "Ge", "Ge", "Ge", "Ge", "Ge", "Ge", "Ge", "Ge", "Ge", "Ge", "Ge", "Ge", "Ge", "Ge", "Ge", "Ge", "Ge", "Ge", "Ge", "Ge", "Ge", "Ge", "Ge", "Ge", "Ge", "Ge", "Ge", "Ge", "Ge", "Ge", "Ge", "Ge", "Ge", "Ge", "Ge", "Ge", "Ge", "Ge", "Ge", "Ge", "Ge", "Ge", "Ge", "Ge", "Ge", "Ge", "Ge", "Ge", "Ge", "Ge", "Ge", "Ge", "Ge", "Ge", "Ge", "Ge", "Ge", "Ge", "Ge", "Ge", "Ge", "Ge", "Ge", "Ge", "Ge", "Ge", "Ge", "Ge", "Ge", "Ge", "Ge", "Ge", "Ge", "Ge", "Ge", "Ge", "Ge", "Ge", "Ge", "Ge", "Ge", "Ge", "Ge", "Ge", "Ge", "Ge", "Ge", "Ge", "Ge", "Ge", "Ge", "Ge", "Ge", "Ge", "Au", "Au", "Au", "Au", "Au", "Au", "Au", "Au", "Au", "Au", "Cu", "Cu", "Cu", "Cu", "Cu", "Cu", "Cu", "Cu", "Cu", "Cu", "Au", "Au", "Au", "Au", "Au", "Au", "Au", "Au", "Au", "Au", "Cu", "Cu", "Cu", "Cu", "Cu", "Cu", "Cu", "Cu", "Cu", "Cu", "Au", "Au", "Au", "Au", "Au", "Au", "Au", "Au", "Au", "Au", "Cu", "Cu", "Cu", "Cu", "Cu", "Cu", "Cu", "Cu", "Cu", "Cu", "Au", "Au", "Au", "Au", "Au", "Au", "Au", "Au", "Au", "Au"], "cartesian_positions_angstrom": [[-3.146, -9.539, -16.019], [0.864, -9.54, -16.019], [-5.16, -3.244, -16.023], [-1.146, -3.241, -16.023], [-3.07, -5.376, -16.018], [0.947, -5.375, -16.018], [-7.229, -1.184, -16.004], [-3.213, -1.182, -16.004], [-5.074, -7.409, -16.02], [-1.062, -7.413, -16.02], [-5.252, -1.181, -14.31], [-1.238, -1.181, -14.308], [-1.053, -5.348, -14.312], [-5.066, -5.348, -14.308], [0.962, -7.446, -14.295], [-3.051, -7.445, -14.294], [-5.152, -9.5, -14.278], [-3.157, -3.289, -14.275], [-7.17, -3.289, -14.272], [-1.139, -9.5, -14.273], [-5.983, -8.142, -12.002], [-1.97, -8.142, -12.001], [-0.047, -4.614, -12.001], [-4.06, -4.614, -12.0], [-5.986, -1.167, -11.904], [-1.973, -1.167, -11.903], [-3.991, -6.951, -11.15], [0.023, -6.951, -11.15], [-6.047, -3.49, -11.084], [-8.002, -0.006, -11.075], [-2.034, -3.49, -11.084], [-3.989, -0.006, -11.075], [0.006, -6.955, -8.65], [-4.007, -6.955, -8.65], [-2.021, -3.489, -8.609], [-6.034, -3.488, -8.609], [-3.993, -0.001, -8.601], [-8.006, -0.001, -8.601], [-2.003, -5.807, -7.799], [-6.017, -5.807, -7.799], [-3.997, -9.263, -7.793], [0.016, -9.263, -7.794], [-0.01, -2.323, -7.793], [-4.023, -2.323, -7.793], [0.0, -2.317, -5.325], [0.0, -9.268, -5.325], [-4.013, -2.317, -5.325], [-4.013, -9.268, -5.325], [-6.02, -5.793, -5.325], [-2.007, -5.793, -5.325], [-6.02, -1.158, -4.506], [-6.02, -8.11, -4.506], [-2.007, -1.158, -4.506], [-2.007, -8.11, -4.506], [-4.013, -4.634, -4.506], [0.0, -4.634, -4.506], [-6.02, -1.158, -2.048], [-6.02, -8.11, -2.048], [-2.007, -1.158, -2.048], [-2.007, -8.11, -2.048], [-4.013, -4.634, -2.048], [0.0, -4.634, -2.048], [-4.013, 0.0, -1.229], [-4.013, -6.951, -1.229], [0.0, 0.0, -1.229], [0.0, -6.951, -1.229], [-2.007, -3.476, -1.229], [-6.02, -3.476, -1.229], [-4.013, 0.0, 1.229], [-4.013, -6.951, 1.229], [0.0, 0.0, 1.229], [0.0, -6.951, 1.229], [-2.007, -3.476, 1.229], [-6.02, -3.476, 1.229], [0.0, -9.268, 2.048], [-2.007, -5.793, 2.048], [-4.013, -9.268, 2.048], [-6.02, -5.793, 2.048], [0.0, -2.317, 2.048], [-4.013, -2.317, 2.048], [0.0, -9.268, 4.506], [-2.007, -5.793, 4.506], [-4.013, -9.268, 4.506], [-6.02, -5.793, 4.506], [0.0, -2.317, 4.506], [-4.013, -2.317, 4.506], [-6.02, -8.11, 5.325], [0.0, -4.634, 5.325], [-2.007, -8.11, 5.325], [-4.013, -4.634, 5.325], [-6.02, -1.158, 5.325], [-2.007, -1.158, 5.325], [-6.012, -8.106, 7.796], [-1.998, -8.106, 7.796], [-2.024, -1.165, 7.797], [-6.038, -1.166, 7.797], [-0.005, -4.622, 7.802], [-4.019, -4.622, 7.802], [-0.021, -0.001, 8.61], [-4.035, -0.001, 8.61], [-4.0, -6.941, 8.617], [0.013, -6.94, 8.617], [-2.015, -3.474, 8.656], [-6.029, -3.474, 8.656], [0.022, -6.943, 11.094], [-3.991, -6.943, 11.094], [-4.042, 0.0, 11.087], [-0.028, 0.0, 11.087], [-2.033, -3.481, 11.16], [-6.047, -3.481, 11.16], [-4.05, -9.264, 11.917], [-0.037, -9.264, 11.917], [-1.965, -5.818, 12.01], [-5.978, -5.818, 12.01], [-4.055, -2.292, 12.016], [-0.041, -2.292, 12.016], [1.137, -7.174, 14.292], [-2.877, -7.175, 14.294], [-4.89, -0.965, 14.297], [-0.877, -0.965, 14.299], [-6.992, -3.018, 14.314], [-2.979, -3.018, 14.314], [-0.97, -5.115, 14.329], [-4.983, -5.115, 14.33], [-4.79, -9.281, 14.325], [-0.777, -9.281, 14.325], [-2.815, -9.282, 16.028], [1.198, -9.28, 16.028], [-4.969, -3.053, 16.046], [-0.955, -3.054, 16.046], [-6.98, -5.088, 16.042], [-2.965, -5.087, 16.042], [-6.894, -0.92, 16.044], [-0.873, -7.219, 16.047], [-4.887, -7.22, 16.047], [-2.882, -0.92, 16.044], [-4.9, -0.944, 17.784], [-2.894, -7.198, 17.779], [-4.873, -9.287, 17.792], [-0.886, -0.944, 17.783], [-2.926, -3.023, 17.792], [-4.935, -5.12, 17.794], [1.12, -7.198, 17.78], [-0.859, -9.287, 17.792], [-6.94, -3.023, 17.792], [-0.922, -5.12, 17.795], [-6.91, -0.949, 19.542], [-4.905, -7.204, 19.541], [1.137, -9.277, 19.539], [-2.897, -0.949, 19.541], [-4.921, -3.023, 19.542], [-6.936, -5.127, 19.538], [-0.892, -7.204, 19.541], [-2.876, -9.277, 19.539], [-0.909, -3.023, 19.542], [-2.923, -5.127, 19.538], [-4.902, -0.94, 21.291], [-2.903, -7.203, 21.29], [-4.894, -9.293, 21.293], [-0.888, -0.94, 21.291], [-2.91, -3.04, 21.291], [-4.925, -5.114, 21.288], [1.11, -7.203, 21.29], [-0.881, -9.293, 21.292], [-6.923, -3.04, 21.289], [-0.912, -5.114, 21.288], [-6.903, -0.958, 23.037], [-4.914, -7.203, 23.038], [1.13, -9.28, 23.041], [-2.889, -0.956, 23.037], [-4.915, -3.032, 23.038], [-6.942, -5.128, 23.04], [-0.902, -7.204, 23.038], [-2.882, -9.28, 23.041], [-0.9, -3.031, 23.038], [-2.93, -5.13, 23.04], [-4.885, -0.958, 24.781], [-2.913, -7.211, 24.795], [-4.884, -9.288, 24.779], [-0.871, -0.958, 24.782], [-2.912, -3.037, 24.79], [-4.946, -5.121, 24.784], [1.1, -7.211, 24.793], [-0.871, -9.289, 24.783], [-6.925, -3.037, 24.794], [-0.933, -5.121, 24.782]]}}, {"contact_face": "(100)", "contact_strains_percent": [4.3, -0.3], "area_angstrom2": 41.8, "formula": "Au20Cu16Ge48", "electron_barrier_eV": 0.82, "hole_barrier_eV": -0.17, "interface_energy_J_per_m2": 0.59, "k_mesh": [4, 4, 1], "largest_force_eV_per_angstrom": 0.028, "relaxation_settled": true, "thickest_mixed_layer_angstrom": 0.0, "contact_atoms": 36, "contact_atoms_over_3.6_angstrom_from_the_semiconductors": 28, "structure_from_the_learned_potential": {"lattice_angstrom": [[0.0, 6.951, 0.0], [-6.02, -3.476, 0.0], [-2.071, -1.209, 39.912]], "species": ["Au", "Au", "Au", "Au", "Cu", "Cu", "Cu", "Cu", "Au", "Au", "Au", "Au", "Ge", "Ge", "Ge", "Ge", "Ge", "Ge", "Ge", "Ge", "Ge", "Ge", "Ge", "Ge", "Ge", "Ge", "Ge", "Ge", "Ge", "Ge", "Ge", "Ge", "Ge", "Ge", "Ge", "Ge", "Ge", "Ge", "Ge", "Ge", "Ge", "Ge", "Ge", "Ge", "Ge", "Ge", "Ge", "Ge", "Ge", "Ge", "Ge", "Ge", "Ge", "Ge", "Ge", "Ge", "Ge", "Ge", "Ge", "Ge", "Au", "Au", "Au", "Au", "Cu", "Cu", "Cu", "Cu", "Au", "Au", "Au", "Au", "Cu", "Cu", "Cu", "Cu", "Au", "Au", "Au", "Au", "Cu", "Cu", "Cu", "Cu"], "cartesian_positions_angstrom": [[-0.505, 2.338, -17.141], [-3.502, 2.339, -17.14], [-0.495, 5.816, -17.129], [-3.511, -1.136, -17.129], [-5.011, 0.601, -15.752], [-5.02, -2.875, -15.749], [-2.006, 4.049, -15.738], [-2.004, 0.628, -15.728], [-3.599, 2.344, -14.358], [-0.408, 2.345, -14.358], [-0.573, 5.8, -14.296], [-3.438, -1.148, -14.297], [-1.998, 5.735, -12.041], [-3.989, 2.316, -11.928], [-6.028, -1.16, -11.928], [-3.99, -0.013, -11.134], [-0.007, 6.939, -11.131], [-1.999, 3.473, -11.06], [-4.001, -0.002, -8.645], [-6.022, 3.474, -8.643], [-2.001, 3.487, -8.601], [-6.006, 1.162, -7.787], [-2.002, 1.159, -7.788], [-4.018, 4.638, -7.787], [-2.007, 1.158, -5.325], [-4.013, -2.317, -5.325], [0.0, 4.634, -5.325], [0.0, 2.317, -4.506], [-2.007, 5.793, -4.506], [-4.013, 2.317, -4.506], [0.0, 2.317, -2.048], [-2.007, -1.158, -2.048], [-4.013, 2.317, -2.048], [-4.013, 0.0, -1.229], [0.0, 6.951, -1.229], [-2.007, 3.476, -1.229], [-4.013, 0.0, 1.229], [0.0, 0.0, 1.229], [-2.007, 3.476, 1.229], [-2.007, 1.158, 2.048], [-4.013, 4.634, 2.048], [0.0, 4.634, 2.048], [-2.007, 1.158, 4.506], [-4.013, -2.317, 4.506], [0.0, 4.634, 4.506], [0.0, 2.317, 5.325], [-2.007, 5.793, 5.325], [-4.013, 2.317, 5.325], [-2.003, 5.79, 7.787], [-4.021, 2.316, 7.788], [-0.016, 2.314, 7.787], [-4.021, -0.012, 8.603], [-2.022, 3.478, 8.639], [-6.02, 3.479, 8.644], [-4.024, -0.005, 11.062], [-2.035, 3.485, 11.124], [-6.019, 3.484, 11.132], [-6.017, 1.152, 11.919], [-2.037, 1.158, 11.926], [-4.026, -2.269, 12.039], [-5.512, -2.339, 14.289], [-2.644, 4.617, 14.299], [-2.471, 1.125, 14.352], [-5.661, 1.125, 14.354], [-4.077, -0.581, 15.731], [-4.07, 2.84, 15.727], [-1.059, 6.34, 15.744], [-1.064, 2.869, 15.747], [-5.58, -2.349, 17.124], [-2.563, 4.605, 17.126], [-2.575, 1.127, 17.136], [-5.57, 1.13, 17.137], [-1.063, 6.344, 18.551], [-1.064, 2.867, 18.549], [-4.074, -0.618, 18.548], [-4.072, 2.878, 18.548], [-5.582, -2.346, 19.953], [-5.573, 1.129, 19.954], [-2.573, 1.13, 19.954], [-2.564, 4.605, 19.954], [-1.064, 6.344, 21.358], [-1.064, 2.868, 21.359], [-4.074, -0.618, 21.361], [-4.074, 2.878, 21.36]]}, "structure_relaxed_in_r2scan": {"lattice_angstrom": [[0.0, 6.951, 0.0], [-6.02, -3.476, 0.0], [-2.108, -1.2, 39.848]], "species": ["Au", "Au", "Au", "Au", "Cu", "Cu", "Cu", "Cu", "Au", "Au", "Au", "Au", "Ge", "Ge", "Ge", "Ge", "Ge", "Ge", "Ge", "Ge", "Ge", "Ge", "Ge", "Ge", "Ge", "Ge", "Ge", "Ge", "Ge", "Ge", "Ge", "Ge", "Ge", "Ge", "Ge", "Ge", "Ge", "Ge", "Ge", "Ge", "Ge", "Ge", "Ge", "Ge", "Ge", "Ge", "Ge", "Ge", "Ge", "Ge", "Ge", "Ge", "Ge", "Ge", "Ge", "Ge", "Ge", "Ge", "Ge", "Ge", "Au", "Au", "Au", "Au", "Cu", "Cu", "Cu", "Cu", "Au", "Au", "Au", "Au", "Cu", "Cu", "Cu", "Cu", "Au", "Au", "Au", "Au", "Cu", "Cu", "Cu", "Cu"], "cartesian_positions_angstrom": [[-0.491, 2.337, -17.111], [-3.477, 2.326, -17.11], [-0.474, 5.811, -17.1], [-3.502, -1.128, -17.101], [-5.01, 0.598, -15.713], [-4.996, -2.877, -15.752], [-1.99, 4.048, -15.714], [-1.992, 0.624, -15.707], [-3.599, 2.342, -14.322], [-0.405, 2.321, -14.323], [-0.552, 5.819, -14.264], [-3.428, -1.158, -14.274], [-2.043, 5.75, -12.019], [-4.031, 2.309, -11.9], [-6.07, -1.156, -11.892], [-4.024, -0.014, -11.1], [-0.031, 6.936, -11.113], [-2.033, 3.479, -11.054], [-4.015, 0.003, -8.619], [-6.04, 3.478, -8.626], [-2.018, 3.495, -8.596], [-6.016, 1.162, -7.791], [-2.008, 1.164, -7.792], [-4.025, 4.637, -7.791], [-2.007, 1.158, -5.325], [-4.013, -2.317, -5.325], [0.0, 4.634, -5.325], [0.0, 2.317, -4.506], [-2.007, 5.793, -4.506], [-4.013, 2.317, -4.506], [0.0, 2.317, -2.048], [-2.007, -1.158, -2.048], [-4.013, 2.317, -2.048], [-4.013, 0.0, -1.229], [0.0, 6.951, -1.229], [-2.007, 3.476, -1.229], [-4.013, 0.0, 1.229], [0.0, 0.0, 1.229], [-2.007, 3.476, 1.229], [-2.007, 1.158, 2.048], [-4.013, 4.634, 2.048], [0.0, 4.634, 2.048], [-2.007, 1.158, 4.506], [-4.013, -2.317, 4.506], [0.0, 4.634, 4.506], [0.0, 2.317, 5.325], [-2.007, 5.793, 5.325], [-4.013, 2.317, 5.325], [-1.998, 5.788, 7.792], [-4.015, 2.309, 7.793], [-0.007, 2.312, 7.792], [-4.005, -0.022, 8.6], [-2.009, 3.47, 8.622], [-6.003, 3.472, 8.63], [-3.995, -0.008, 11.06], [-2.003, 3.485, 11.103], [-5.997, 3.485, 11.119], [-5.978, 1.15, 11.897], [-1.997, 1.163, 11.908], [-3.985, -2.281, 12.023], [-5.514, -2.352, 14.27], [-2.639, 4.626, 14.285], [-2.46, 1.124, 14.327], [-5.654, 1.146, 14.331], [-4.075, -0.581, 15.724], [-4.071, 2.841, 15.715], [-1.067, 6.342, 15.76], [-1.052, 2.868, 15.722], [-5.586, -2.347, 17.11], [-2.559, 4.594, 17.112], [-2.585, 1.138, 17.119], [-5.572, 1.13, 17.122], [-1.074, 6.347, 18.53], [-1.063, 2.863, 18.517], [-4.07, -0.62, 18.517], [-4.088, 2.88, 18.528], [-5.588, -2.338, 19.931], [-5.587, 1.128, 19.931], [-2.577, 1.136, 19.93], [-2.575, 4.602, 19.931], [-1.073, 6.345, 21.333], [-1.082, 2.876, 21.345], [-4.077, -0.616, 21.335], [-4.096, 2.885, 21.346]]}}, {"contact_face": "(110)", "contact_strains_percent": [-0.3, -1.7], "area_angstrom2": 55.8, "formula": "Au28Cu28Ge64", "electron_barrier_eV": 0.63, "hole_barrier_eV": 0.02, "interface_energy_J_per_m2": 0.63, "k_mesh": [4, 4, 1], "largest_force_eV_per_angstrom": 0.022, "relaxation_settled": true, "thickest_mixed_layer_angstrom": 0.0, "contact_atoms": 56, "contact_atoms_over_3.6_angstrom_from_the_semiconductors": 40, "structure_from_the_learned_potential": {"lattice_angstrom": [[8.027, 0.0, 0.0], [-4.013, 6.951, 0.0], [2.004, -2.535, 40.88]], "species": ["Cu", "Cu", "Cu", "Cu", "Au", "Au", "Au", "Au", "Cu", "Cu", "Cu", "Cu", "Au", "Au", "Au", "Au", "Ge", "Ge", "Ge", "Ge", "Ge", "Ge", "Ge", "Ge", "Ge", "Ge", "Ge", "Ge", "Ge", "Ge", "Ge", "Ge", "Ge", "Ge", "Ge", "Ge", "Ge", "Ge", "Ge", "Ge", "Ge", "Ge", "Ge", "Ge", "Ge", "Ge", "Ge", "Ge", "Ge", "Ge", "Ge", "Ge", "Ge", "Ge", "Ge", "Ge", "Ge", "Ge", "Ge", "Ge", "Ge", "Ge", "Ge", "Ge", "Ge", "Ge", "Ge", "Ge", "Ge", "Ge", "Ge", "Ge", "Ge", "Ge", "Ge", "Ge", "Ge", "Ge", "Ge", "Ge", "Au", "Au", "Au", "Au", "Cu", "Cu", "Cu", "Cu", "Au", "Au", "Au", "Au", "Cu", "Cu", "Cu", "Cu", "Au", "Au", "Au", "Au", "Cu", "Cu", "Cu", "Cu", "Au", "Au", "Au", "Au", "Cu", "Cu", "Cu", "Cu", "Au", "Au", "Au", "Au", "Cu", "Cu", "Cu", "Cu"], "cartesian_positions_angstrom": [[5.038, 3.027, -16.289], [1.006, 6.504, -16.288], [-3.007, 6.504, -16.287], [1.024, 3.027, -16.286], [-0.968, 4.742, -16.306], [3.001, 1.267, -16.307], [3.046, 4.742, -16.306], [7.014, 1.266, -16.307], [-1.029, 6.509, -14.229], [-0.948, 3.033, -14.232], [2.984, 6.51, -14.228], [3.063, 3.033, -14.232], [5.037, 4.793, -14.215], [5.026, 1.32, -14.213], [1.024, 4.795, -14.215], [1.012, 1.317, -14.212], [-2.038, 5.836, -11.996], [0.05, 2.364, -11.997], [4.063, 2.363, -11.997], [1.976, 5.835, -11.996], [-0.015, 0.046, -11.113], [3.998, 0.046, -11.113], [2.041, 3.52, -11.11], [-1.972, 3.52, -11.11], [-1.98, 3.474, -8.627], [-0.016, 6.95, -8.629], [3.997, 6.95, -8.629], [2.033, 3.474, -8.627], [6.008, 1.157, -7.788], [4.035, 4.633, -7.788], [1.994, 1.157, -7.788], [0.022, 4.633, -7.788], [2.007, 1.158, -5.325], [0.0, 4.634, -5.325], [6.02, 1.158, -5.325], [4.013, 4.634, -5.325], [4.013, 2.317, -4.506], [2.007, 5.793, -4.506], [0.0, 2.317, -4.506], [-2.007, 5.793, -4.506], [4.013, 2.317, -2.048], [2.007, 5.793, -2.048], [0.0, 2.317, -2.048], [-2.007, 5.793, -2.048], [-2.007, 3.476, -1.229], [-4.013, 6.951, -1.229], [2.007, 3.476, -1.229], [0.0, 6.951, -1.229], [6.02, 3.476, 1.229], [4.013, 6.951, 1.229], [2.007, 3.476, 1.229], [0.0, 6.951, 1.229], [0.0, 4.634, 2.048], [2.007, 1.158, 2.048], [4.013, 4.634, 2.048], [6.02, 1.158, 2.048], [0.0, 4.634, 4.506], [2.007, 1.158, 4.506], [4.013, 4.634, 4.506], [6.02, 1.158, 4.506], [2.007, 5.793, 5.325], [4.013, 2.317, 5.325], [-2.007, 5.793, 5.325], [0.0, 2.317, 5.325], [-0.022, 2.32, 7.788], [2.018, 5.795, 7.788], [-1.996, 5.795, 7.787], [3.991, 2.32, 7.788], [0.015, 0.002, 8.625], [0.015, 6.953, 8.625], [1.98, 3.478, 8.627], [5.993, 3.478, 8.628], [0.015, 6.906, 11.108], [4.028, 6.906, 11.108], [5.984, 3.43, 11.111], [1.97, 3.43, 11.111], [2.036, 1.112, 11.993], [-0.053, 4.59, 11.993], [6.049, 1.112, 11.993], [3.961, 4.59, 11.994], [3.0, 2.191, 14.202], [-1.014, 2.19, 14.202], [-1.001, 5.665, 14.203], [3.012, 5.665, 14.204], [1.039, 0.473, 14.228], [5.052, 0.473, 14.228], [0.958, 3.947, 14.228], [4.972, 3.948, 14.228], [0.981, 2.239, 16.299], [4.994, 2.24, 16.299], [-2.989, 5.716, 16.299], [1.024, 5.715, 16.299], [3.017, 0.479, 16.275], [-1.014, 3.955, 16.278], [7.03, 0.479, 16.277], [2.999, 3.955, 16.278], [3.002, 2.218, 18.363], [-1.011, 2.219, 18.363], [3.024, 5.694, 18.363], [-0.99, 5.695, 18.363], [1.005, 3.964, 18.361], [5.018, 3.964, 18.361], [5.02, 0.488, 18.361], [1.006, 0.488, 18.362], [1.01, 2.224, 20.436], [5.023, 2.224, 20.435], [1.01, 5.699, 20.435], [-3.004, 5.699, 20.435], [-0.998, 3.962, 20.436], [3.015, 3.961, 20.436], [3.015, 0.486, 20.437], [7.029, 0.486, 20.437], [-0.983, 2.23, 22.507], [3.03, 2.229, 22.508], [-1.005, 5.705, 22.507], [3.008, 5.704, 22.507], [5.025, 3.959, 22.511], [1.011, 3.959, 22.512], [1.012, 0.484, 22.512], [5.026, 0.484, 22.511]]}, "structure_relaxed_in_r2scan": {"lattice_angstrom": [[8.027, 0.0, 0.0], [-4.013, 6.951, 0.0], [1.968, -2.524, 40.793]], "species": ["Cu", "Cu", "Cu", "Cu", "Au", "Au", "Au", "Au", "Cu", "Cu", "Cu", "Cu", "Au", "Au", "Au", "Au", "Ge", "Ge", "Ge", "Ge", "Ge", "Ge", "Ge", "Ge", "Ge", "Ge", "Ge", "Ge", "Ge", "Ge", "Ge", "Ge", "Ge", "Ge", "Ge", "Ge", "Ge", "Ge", "Ge", "Ge", "Ge", "Ge", "Ge", "Ge", "Ge", "Ge", "Ge", "Ge", "Ge", "Ge", "Ge", "Ge", "Ge", "Ge", "Ge", "Ge", "Ge", "Ge", "Ge", "Ge", "Ge", "Ge", "Ge", "Ge", "Ge", "Ge", "Ge", "Ge", "Ge", "Ge", "Ge", "Ge", "Ge", "Ge", "Ge", "Ge", "Ge", "Ge", "Ge", "Ge", "Au", "Au", "Au", "Au", "Cu", "Cu", "Cu", "Cu", "Au", "Au", "Au", "Au", "Cu", "Cu", "Cu", "Cu", "Au", "Au", "Au", "Au", "Cu", "Cu", "Cu", "Cu", "Au", "Au", "Au", "Au", "Cu", "Cu", "Cu", "Cu", "Au", "Au", "Au", "Au", "Cu", "Cu", "Cu", "Cu"], "cartesian_positions_angstrom": [[5.056, 3.04, -16.263], [1.008, 6.515, -16.259], [-3.005, 6.515, -16.259], [1.042, 3.04, -16.262], [-0.954, 4.755, -16.28], [3.008, 1.28, -16.271], [3.06, 4.755, -16.28], [7.021, 1.28, -16.271], [-1.033, 6.523, -14.222], [-0.948, 3.048, -14.218], [2.98, 6.523, -14.222], [3.064, 3.048, -14.217], [5.032, 4.813, -14.2], [5.033, 1.34, -14.196], [1.019, 4.814, -14.2], [1.019, 1.34, -14.196], [-2.06, 5.802, -11.99], [0.065, 2.333, -11.981], [4.079, 2.333, -11.981], [1.953, 5.802, -11.99], [-0.029, 0.018, -11.104], [3.984, 0.018, -11.104], [2.045, 3.492, -11.096], [-1.969, 3.492, -11.096], [-1.973, 3.467, -8.615], [-0.022, 6.945, -8.619], [3.991, 6.945, -8.619], [2.04, 3.467, -8.615], [6.002, 1.154, -7.794], [4.034, 4.631, -7.794], [1.989, 1.154, -7.794], [0.02, 4.631, -7.794], [2.007, 1.158, -5.325], [0.0, 4.634, -5.325], [6.02, 1.158, -5.325], [4.013, 4.634, -5.325], [4.013, 2.317, -4.506], [2.007, 5.793, -4.506], [0.0, 2.317, -4.506], [-2.007, 5.793, -4.506], [4.013, 2.317, -2.048], [2.007, 5.793, -2.048], [0.0, 2.317, -2.048], [-2.007, 5.793, -2.048], [-2.007, 3.476, -1.229], [-4.013, 6.951, -1.229], [2.007, 3.476, -1.229], [0.0, 6.951, -1.229], [6.02, 3.476, 1.229], [4.013, 6.951, 1.229], [2.007, 3.476, 1.229], [0.0, 6.951, 1.229], [0.0, 4.634, 2.048], [2.007, 1.158, 2.048], [4.013, 4.634, 2.048], [6.02, 1.158, 2.048], [0.0, 4.634, 4.506], [2.007, 1.158, 4.506], [4.013, 4.634, 4.506], [6.02, 1.158, 4.506], [2.007, 5.793, 5.325], [4.013, 2.317, 5.325], [-2.007, 5.793, 5.325], [0.0, 2.317, 5.325], [-0.019, 2.323, 7.797], [2.026, 5.8, 7.796], [-1.988, 5.8, 7.796], [3.994, 2.323, 7.797], [0.023, 0.01, 8.624], [0.023, 6.961, 8.624], [1.974, 3.487, 8.62], [5.988, 3.487, 8.62], [0.033, 6.942, 11.111], [4.047, 6.942, 11.111], [5.986, 3.467, 11.103], [1.972, 3.467, 11.103], [2.065, 1.158, 12.001], [-0.062, 4.626, 11.99], [6.079, 1.158, 12.001], [3.952, 4.626, 11.99], [3.01, 2.158, 14.211], [-1.003, 2.158, 14.211], [-1.005, 5.631, 14.208], [3.008, 5.631, 14.208], [1.05, 0.45, 14.24], [5.062, 0.45, 14.24], [0.961, 3.924, 14.233], [4.975, 3.924, 14.233], [0.976, 2.219, 16.299], [4.99, 2.22, 16.299], [-2.986, 5.693, 16.29], [1.027, 5.693, 16.29], [3.028, 0.459, 16.273], [-1.021, 3.933, 16.278], [7.041, 0.459, 16.274], [2.992, 3.934, 16.278], [2.999, 2.212, 18.352], [-1.015, 2.213, 18.353], [3.021, 5.69, 18.353], [-0.992, 5.69, 18.353], [1.002, 3.959, 18.352], [5.015, 3.959, 18.352], [5.02, 0.478, 18.359], [1.006, 0.478, 18.359], [1.002, 2.225, 20.409], [5.015, 2.225, 20.409], [1.002, 5.7, 20.409], [-3.012, 5.7, 20.409], [-1.011, 3.96, 20.41], [3.002, 3.96, 20.41], [3.015, 0.489, 20.408], [7.028, 0.489, 20.408], [-0.998, 2.237, 22.463], [3.015, 2.236, 22.463], [-1.022, 5.711, 22.462], [2.992, 5.71, 22.462], [5.008, 3.971, 22.459], [0.994, 3.971, 22.459], [0.999, 0.49, 22.466], [5.013, 0.49, 22.466]]}}], "notes_on_the_results": {"notes": ["at hole barriers under 0.02 eV the Fermi level is inside r²SCAN's own valence band, whose holes may hold the barrier up", "the search could add or remove atoms at the chemical potentials given, as if from a reservoir, and the interface energy includes what that gained; had the two crystals been their only source, with pure elements left over, the same cells would give 0.60 J/m², or less if those elements reacted in turn"]}, "run_times": ["structure search with the learned potential PET-MAD, 5 runs (84 to 202 atoms): 338 to 1,033 s each on 16 vCPUs (AMD EPYC).", "r²SCAN relaxation in our DFT code, 2 runs (186 to 202 atoms): 212 to 233 s each on 60 vCPUs (AMD EPYC, Intel Xeon).", "r²SCAN single point in our DFT code (202 atoms): 1,049 s on 60 vCPUs (Intel Xeon).", "r²SCAN single point in our DFT code (186 atoms): 506 s on 60 vCPUs (Intel Xeon).", "r²SCAN relaxation in our DFT code, 2 runs (84 to 120 atoms): 128 to 129 s each on 16 vCPUs (AMD EPYC, Intel Xeon).", "r²SCAN single point in our DFT code, 2 runs (84 to 120 atoms): 207 to 408 s each on 16 vCPUs (Intel Xeon)."]}